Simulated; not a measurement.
{"formula": "TiCoOsAl", "space_group": "F-43m", "property": "refractive index and optical absorption", "method": {"name": "r²SCAN by independent particles, moved to HSE06's gap, without excitons, local fields, phonons or spin–orbit coupling", "program": "dft"}, "notes": ["The onsets share the error of HSE06's gap. In our tests on eight compounds of Cr, Fe, Co or Ni without moments, HSE06's gap was always wider than the measured one, by 0.5 to 2.3 eV, about as much as it lay above plain r²SCAN's.", "The remaining notes are on the crystal's structure and ground state.", "r²SCAN puts the magnetic metals Cr, Fe and Co too low in energy beside many of their compounds, so one that has been made can seem unstable, most of all where that element is among its competing phases.", "The ground state's two gaps alone don't show whether spin–orbit coupling has inverted the bands.", "In an intermetallic compound, boride, carbide or silicide of a transition metal, the gap in r²SCAN can be too wide as well as too narrow."], "caution": "Some of these results are doubtful; see the notes after them.", "values": {"refractive_index_at_long_wavelengths": 5.26, "electronic_permittivity": 27.6, "refractive_index_at_589_nm": 5.95, "abbe_number": null, "onset_of_direct_absorption_at_1_per_μm_eV": 1.04, "onset_above_band_gap_eV": 0.01, "onset_of_direct_absorption_at_10_per_μm_eV": 1.17, "direct_absorption_at_589_nm_per_μm": 60, "efficiency_of_an_ideal_solar_cell_0.5_μm_thick_by_direct_absorption_percent": 31.4}, "structure": {"cell": {"a": 5.946}, "sites": [["Ti", "4a", 0, 0, 0], ["Co", "4c", 0.25, 0.25, 0.25], ["Os", "4d", 0.75, 0.75, 0.75], ["Al", "4b", 0.5, 0.5, 0.5]], "relaxed_in": "r²SCAN", "starting_structure": "a calculated one from the Open Quantum Materials Database"}, "ground_state": {"method": "r²SCAN", "program": "dft", "energy_above_hull_meV_per_atom": 19, "magnetic_order": "none"}, "notes_on_the_results": {"notes": ["The shift to HSE06's gap, of 0.76 eV, is probably set by d or f levels. It would then be false for the other transitions, and this spectrum far from the real one.", "Every transition is moved up by 0.76 eV, which makes the least direct gap 1.04 eV, as in HSE06. That is also its band gap, to within 0.02 eV.", "The transition across r²SCAN's least direct gap, at Γ, is allowed: its Kane energy 2|p|²/m is 1.45 eV, as a mean over polarisations. Several states lie at each end, and the Kane energy is summed over those at one end.", "Up to 8 eV, the mean ε₂, smoothed by 0.1 eV, has peaks of 36 at 2.4 eV, 28 at 3.1 eV, 27 at 3.9 eV and 9.7 at 6.6 eV.", "Light of 589 nm lies above the direct gap, so the index there is the real part of a complex one, which we haven't tested and which can change fast with the wavelength. The index doesn't rise from 656 nm to 486, where it is 6.91 and 4.77, so it has no Abbe number.", "Sunlight (AM1.5G) offers 46.5 mA/cm² above the band gap of 1.03 eV, of which a film 500 nm thick on a mirror, with no reflection at its front, absorbs 46.0. With only the radiative loss of a perfect absorber with that gap, a film's efficiency would be 31.4%. That is as uncertain as the absorption near the edge.", "The shift exceeds the gap that it corrects, so the strength of the absorption near the edge is uncertain.", "Spin–orbit coupling, which is left out, narrows the least direct gap by 0.06 eV, and may move the onsets by as much."], "on_the_method": {"known_error": "In our test on pyrite, in which so large a shift was set by d levels, this method put the edge of absorption over 1 eV too high."}}, "run_times": {"this_property": ["HSE06 single point with band energies (4 atoms, 7×7×7 k-mesh, bands at 3 k-points): 12 s on 16 vCPUs (Intel Xeon).", "r²SCAN single point with independent-particle optics (4 atoms, 9×9×9 k-mesh, 52 bands, k·p interpolation between the k-points): 32 s on 4 vCPUs (Intel Xeon).", "r²SCAN single point with independent-particle optics (4 atoms, 9×9×9 k-mesh, 1 k-point for the optics, 21 empty bands): 11 s on 4 vCPUs (Intel Xeon).", "Together these used 6.1 vCPU-minutes."]}}